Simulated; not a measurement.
{"material": "amorphous Si₆₂Mg₁₇Ba₁₁Al₁₀ oxynitride with 20% N", "nominal_atomic_percent": {"Al": 3.97, "Ba": 4.37, "Mg": 6.75, "N": 12.06, "O": 48.23, "Si": 24.62}, "how_its_cells_were_made": "The learned potential PET-MAD-S 1.6 cooled 6 melts of about 100 atoms (starting temperature 3700 to 4300 K) at 80 to 94 K/ps, with its pressure corrected to DFT's, to 45% of their starting temperature, and then to 300 K in a few ps. VASP, in r²SCAN+rVV10 without spin, then relaxed each glass's atoms and volume at 0 K. Springs kept the hot anions from pairing. So fast a quench leaves more disorder than a real glass has, and the composition may really crystallise or unmix.", "cells": 6, "density": {"method": "The volume that VASP's r²SCAN+rVV10 gave after the learned potential's quench.", "known_error": "It was 4% from the measured density (root mean square) in 45 oxide glasses and dense films.", "g_per_cm3": 3.11}, "thermal_conductivity": {"method": "Calculated by the harmonic theory of Allen and Feldman, in r²SCAN+rVV10 without spin, by our plane-wave PAW DFT code. That relaxed each cell's atoms again at its volume, to 0.003 eV/Å, and found its force constants by perturbation theory, at 500 eV and Γ. They were interpolated to 4×4×4 wavevectors, with the long-ranged forces of the Born charges. A mode's diffusivity sums its couplings to the others by the heat flux, and we gave that sum's delta function a Gaussian's standard deviation of 1.4 to 1.5 meV, which is four spacings of the lower half of the modes. The modes have Bose–Einstein statistics, and the structure is frozen at every temperature. Anharmonicity, the long free paths of sound waves, any electrons' heat and a film's interfaces are left out.", "known_error": "It usually reads low, and it failed its check on films. For about 55 bulk oxide glasses at room temperature, it gave a median 0.8 of the measured value, and 0.65 to 1.1 for eight in ten. About a quarter of those were measured as diffusivities, which we multiplied by our own heat capacities. For 19 oxide and nitride films the median was 0.8 too, but that range was 0.5 to 1.6, and it predicted the changes between one laboratory's films no better than assuming none. In–Zn and In–Ga–Zn oxides read 0.45 to 0.75, and no oxide of Hf or Zr could be checked. Other temperatures are nearly unchecked, and the cold values can be much lower still, as Si₃N₄'s was at 100 K.", "numerical_tests": "In tests on three to fourteen oxide cells each, other k-points, a higher cutoff or HSE06 moved the value at 300 K by under 2%. Twice the atoms moved Al₂O₃'s by 2%, and SiO₂'s by −1 ± 8%. VASP's force constants, with our own sum, agreed within 3% in two cells.", "cautions": ["Some of these results are doubtful; see the notes after them."], "at_300_k_w_per_m_k": 0.88, "its_standard_error_over_the_cells": 0.02, "by_cell_at_300_k_w_per_m_k": {"1": 0.852, "2": 0.877, "3": 0.883, "4": 0.889, "5": 0.824, "6": 0.953}, "thermal_diffusivity_at_300_k_mm2_per_s": 0.45, "by_temperature_w_per_m_k": {"100 K": 0.408, "150 K": 0.591, "200 K": 0.72, "250 K": 0.812, "300 K": 0.88, "400 K": 0.97, "500 K": 1.02, "600 K": 1.06}, "notes_on_the_results": {"cautions": ["In cell 1, some interpolated modes away from Γ are imaginary, and are left out."]}}, "minimum_thermal_conductivity": {"method": "Cahill and Pohl's formula, for comparison, with the speeds of sound from Voigt's averages of VASP's r²SCAN+rVV10 elastic constants. For those a learned potential proposed how the ions follow a strain.", "known_error": "For about 75 oxides and nitrides, the value at 300 K was a median 1.0 times the measured one, and 0.7 to 1.6 for eight in ten. Such cells' Young's moduli average about a fifth under the measured ones, so the speeds are probably a tenth low.", "longitudinal_and_transverse_speeds_km_per_s": [6.0, 3.4], "at_300_k_w_per_m_k": 1.1, "at_high_temperature_w_per_m_k": 1.3}, "thermodynamics": {"method": "Our harmonic sums over the same r²SCAN+rVV10 modes of our DFT code, at constant volume.", "known_error": "They weren't checked against measurements. They leave out anharmonicity, expansion, the glass transition and the configurational entropy.", "heat_capacity_j_per_g_k": {"100 K": 0.227, "150 K": 0.356, "200 K": 0.465, "250 K": 0.555, "300 K": 0.629, "400 K": 0.737, "500 K": 0.808, "600 K": 0.855}, "vibrational_entropy_at_300_k_j_per_k_and_mole_of_atoms": 15.2, "zero_point_energy_mev_per_atom": 94.8}, "vibrations": {"method": "Our sums over the same harmonic r²SCAN+rVV10 modes and Allen–Feldman diffusivities of our DFT code, with the cells pooled. A participation ratio is 1 where all atoms share a mode's energy equally.", "known_error": "They weren't checked against measurements. In four cells of various glasses, VASP's wavenumbers agreed within about 5 cm⁻¹ (root mean square). So small a cell describes the lowest band poorly, and overstates a localised mode's participation ratio.", "columns": ["per cent of the modes", "their mean diffusivity in mm²/s", "per cent of the conductivity at 300 K", "their mean participation ratio at Γ", "per cent of the infrared intensity at Γ, by the Born charges of every cell"], "by_wavenumber_per_cm": {"0 to 100": [6.6, 0.644, 14.8, 0.13, 0.7], "100 to 200": [12.3, 0.606, 25.0, 0.42, 1.8], "200 to 300": [13.2, 0.541, 22.4, 0.44, 2.8], "300 to 400": [13.1, 0.463, 17.1, 0.46, 5.4], "400 to 500": [11.7, 0.358, 10.2, 0.45, 9.5], "500 to 600": [8.0, 0.263, 4.3, 0.35, 6.4], "600 to 700": [6.3, 0.197, 2.1, 0.3, 5.6], "700 to 800": [6.5, 0.166, 1.4, 0.23, 9.0], "800 to 900": [4.9, 0.125, 0.6, 0.15, 13.0], "900 to 1000": [6.8, 0.161, 0.9, 0.15, 20.4], "1000 to 1100": [6.1, 0.215, 0.8, 0.15, 15.8], "1100 to 1200": [3.9, 0.207, 0.4, 0.1, 7.9], "1200 to 1300": [0.5, 0.063, 0.0, 0.02, 1.6]}}, "dielectric_response": {"method": "Perturbation theory in r²SCAN+rVV10 by our DFT code, on a shifted 2×2×2 mesh, with the ions' part from the harmonic modes at Γ. One soft mode can dominate that part in a cell, so these are medians over every cell.", "known_error": "These weren't themselves checked against measurements. In 356 oxide cells both constants were a median 2% above those of a method in VASP, whose static constant erred by about 25% against measured oxides. That one was 1.6 to 1.8 times too high for five of nine films with much La or Zr, and only 0.4 to 0.6 of the four highest measured constants, those of Nb₂O₅, SrTa₂O₆, LaLuO₃ and a bismuth borate.", "electronic_dielectric_constant": 2.81, "static_dielectric_constant": 8.2, "mean_born_charges_e": {"Al": 2.69, "Ba": 2.65, "Mg": 2.02, "N": -2.09, "O": -1.8, "Si": 3.08}}, "run_times": ["r²SCAN+rVV10 relaxation, perturbation theory with a field and Allen–Feldman sums in our DFT code, 6 runs (98 to 101 atoms): 405 to 472 s each on 16 vCPUs (AMD EPYC)."]}